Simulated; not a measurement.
{"formula": "RbNaInCl3", "space_group": "P2_1/m", "property": "effective masses", "method": {"name": "r²SCAN+rVV10 without spin–orbit coupling or phonons, as the bare bands' conductivity masses, averaged over each edge's carriers at 300 K", "program": "The DFT code and BoltzTraP2 26.3.1", "known_error": "We have no test on bands as narrow as its holes', whose masses depend strongly on the functional, and whose real carriers often hop as small polarons, while in our tests the electrons' masses of 12 semiconductors were 8% off HSE06's."}, "notes": ["A carrier's mass is the harmonic mean over directions.", "The distance to the next band is the least at one k-point, among the states within 0.1 eV of the edge.", "Values are capped at 50 mₑ. A heavier mass is only rough, and the interpolation's noise can make it far too light.", "Coordinates of k are in the reciprocal axes of the conventional cell.", "The remaining notes are on the crystal's structure and ground state.", "The gap of a halide in r²SCAN+rVV10 is typically 25 to 35% too narrow, by our tests."], "structure": {"cell": {"a": 9.127, "b": 4.294, "c": 10.066, "beta": 93.13}, "sites": [["Rb", "2e", 0.1391, 0.25, 0.1803], ["Na", "2e", 0.1425, 0.25, 0.589], ["In", "2e", 0.6139, 0.25, 0.1765], ["Cl", "2e", 0.139, 0.25, 0.8547], ["Cl", "2e", 0.6161, 0.25, 0.9076], ["Cl", "2e", 0.841, 0.25, 0.5649]], "relaxed_in": "r²SCAN+rVV10", "starting_structure": "a calculated one from the Alexandria database"}, "values": {"electron_mass_mₑ": 1.1, "electron_masses_by_direction_mₑ": {"along b": 0.71, "normal to the bc plane": 0.99, "along c": 3.7}, "electron_density_of_states_mass_mₑ": 1.4, "effective_density_of_conduction_states_at_300_K_per_cm3": 4.1e+19, "conduction_bottom_at": "zone-boundary point k = (0.5, 0, −0.5)", "distance_to_the_next_conduction_band_eV": 0.31, "hole_mass_mₑ": 15, "hole_masses_by_direction_mₑ": {"along b": 7.2, "at 10° from [101]": 23, "at 4° from [10−1]": "over 50"}, "hole_density_of_states_mass_mₑ": 15, "effective_density_of_valence_states_at_300_K_per_cm3": 1.5e+21, "valence_top_at": "near k = (0, 0.14, 0)", "distance_to_the_next_valence_band_eV": 0.17}, "ground_state": {"method": "r²SCAN+rVV10", "program": "dft", "energy_above_hull_meV_per_atom": 111, "magnetic_order": "none"}, "notes_on_the_results": {"notes": ["Holes, whose edge lies at a point near k = (0, 0.14, 0): 7.24 mₑ along b, 23.2 at 10° from [101] and 78 at 4° from [10−1], with a harmonic mean of 15.5. Their density-of-states mass, with all bands and valleys, is 15.1 mₑ. At the edge's own wavevector, the next band lies 0.58 eV lower. Among the states within 0.1 eV of the edge, that vertical distance falls to about 0.17 eV."]}, "run_times": {"this_property": ["r²SCAN+rVV10 single point with band energies, 5 runs (12 atoms, 24 k-points): from 6 s (bands at 44 k-points) to 22 s (bands at 320 k-points) on 16 vCPUs (Intel Xeon), summing to 70 s.", "r²SCAN+rVV10 single point with band energies (12 atoms, 24 k-points, bands at 1 k-point): 8 s on 4 vCPUs (Intel Xeon).", "BoltzTraP2, band interpolation and Boltzmann transport (12 atoms, 4 bands, 545 irreducible k-points): 3 s on 4 vCPUs (AMD EPYC).", "Together these used 19 vCPU-minutes."]}}